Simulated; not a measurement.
{"formula": "BaMnO2I", "space_group": "Cmcm", "property": "band gap", "method": {"name": "HSE06, without phonons or spin–orbit coupling, but for the values that name the coupling", "program": "dft", "known_error": "In our tests on 44 magnetic insulators of 3d metals, HSE06 missed the measured gap, mostly an edge of absorption, by 0.7 eV on average, and was usually too wide."}, "notes": ["Excitations within a partly filled d shell can absorb light far below this gap.", "That is with the moments along c, and is only an estimate, since a magnet's band edges may be other states in the two methods.", "Coordinates of k are in the reciprocal axes of the conventional cell.", "The remaining notes are on the crystal's structure and ground state.", "r²SCAN+U+rVV10 can choose the wrong magnetic order, or give one to a crystal that really has none."], "values": {"band_gap_eV": 3.92, "gap_type": "indirect", "valence_top_at": "Γ", "conduction_bottom_at": "zone-boundary point k = (0.5, 0.5, 0.5)", "least_direct_gap_eV": 3.97, "least_direct_gap_at": "Γ", "band_gap_with_spin_orbit_eV": 3.64, "sizes_of_the_largest_moments_within_atomic_spheres_μB": {"Mn": 3.24}}, "structure": {"cell": {"a": 6.122, "b": 13.893, "c": 5.559}, "sites": [["Ba", "4c", 0, 0.107, 0.25], ["Mn", "4c", 0, 0.4949, 0.25], ["O", "8e", 0.2895, 0, 0], ["I", "4c", 0, 0.7361, 0.25]], "relaxed_in": "r²SCAN+U+rVV10 (U = 1.7 eV on Mn)", "starting_structure": "a calculated one from the Alexandria database"}, "ground_state": {"method": "r²SCAN+U+rVV10", "program": "dft", "energy_above_hull_meV_per_atom": 1, "band_gap_eV": 2.88, "band_gap_with_spin_orbit_eV": 2.59, "magnetic_order": "antiferromagnetic"}, "notes_on_the_results": {"notes": ["The gap with spin–orbit coupling is HSE06's, less the 0.28 eV that the coupling takes from the gap in r²SCAN+U+rVV10 on this structure."]}, "run_times": {"this_property": ["HSE06 single point with band energies (10 atoms, 36 k-points, bands at 5 k-points, spin-polarised): 22 s on 16 vCPUs (AMD EPYC)."]}}